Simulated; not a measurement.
{"formula": "Cs2YZn3F12", "space_group": "R-3m", "property": "orbital make-up of the electronic states", "method": {"name": "r²SCAN, with Löwdin's projections of the states", "program": "our DFT code", "known_error": "In our tests on 61 crystals, our DFT code and VASP agreed within 0.05 eV on a centre and 1 point on a share nine times in ten, but another choice of orbitals often changes a share by 10 to 60% of itself, and typically moves a centre by 0.1 eV, or by 0.3 for an early metal's d and 0.7 for a metal's p."}, "notes": ["Our DFT code projects the states on free atoms' orbitals, made orthogonal by Löwdin's method, and our own script averages over energy, so counts and shares are approximate."], "caution": "The crystal's structure or ground state is in some doubt; see the notes after the results.", "structure": {"cell": {"a": 7.365, "c": 19}, "sites": [["Cs", "6c", 0, 0, 0.3872], ["Y", "3a", 0, 0, 0], ["Zn", "9d", 0.5, 0, 0.5], ["F", "18h", 0.1285, 0.8715, 0.1759], ["F", "18h", 0.1453, 0.8547, 0.9401]], "relaxed_in": "r²SCAN", "starting_structure": "a calculated one from the Alexandria database"}, "values": {"filled_shells": null, "shares_at_the_fermi_level_percent": null}, "ground_state": {"method": "r²SCAN", "program": "our DFT code", "energy_above_hull_meV_per_atom": 20, "magnetic_order": "none"}, "notes_on_the_results": {"notes": ["A run for this analysis departs from the ground state's: a moment differs by 0.22 μB. So one of the two isn't converged, or they are in different states. For that reason its figures, which follow, don't count as the crystal's values. Filled states per atom, of the shells that this analysis covers, with their centre, and in brackets their mean energies around the 10% and the 90% mark: Cs 5p, 6.0 electrons at −5.36 eV (−5.56 to −4.71); Y 4d, 1.0 electrons at −2.70 eV (−4.58 to −1.64); Zn 3d, 9.8 electrons at −3.57 eV (−5.03 to −1.08); F 2p, 5.7 electrons at −2.25 eV (−4.64 to −0.98). Energies are from the Fermi level, and states are counted down to −12 eV, or −17 for Cs 5p and Zn 3d. A shell may have gaps between its marks, and a little weight in a distant band can pull either one far out. The d shell of Y is wide enough to take in part of its neighbours' states, so its count can be too high.", "A run for this analysis departs from the ground state's: a moment differs by 0.22 μB. So one of the two isn't converged, or they are in different states. For that reason its figures, which follow, don't count as the crystal's values. States at the Fermi level, per eV and per atom of each element: Y 4d 0.007, Zn 3d 0.433 and F 2p 0.178. So the states there are 37% Zn 3d, 61% F 2p and 2% in other orbitals. All the states, of both spins, per eV and atom: 0.194 at the Fermi level. Below it they average 0.193 over 0.3 eV and 0.758 over 1.5 eV, and above it 0.132 and 0.037. Within 1.5 eV of the Fermi level, and averaged over about 0.1 eV, that density is highest (1.98) at the lower end of that range. It is lowest (0.000) at the upper end of that range. The empty d shell of Cs isn't projected on, though those of Ca, Sr and Ba are. So the other atoms' figures take in part of that weight, and can read up to about a fifth higher than they would beside one of those three.", "The remaining notes are on the crystal's structure and ground state.", "The ground state's Fermi level lies about 0.5 eV below a gap of about 5.6 eV, with 1 hole between them for every 18 atoms.", "By the formula's charges, its anions' p bands have holes, which r²SCAN tends to spread too far. A real crystal would probably trap those, on single anions or between two, and so have a gap."]}, "run_times": {"this_property": ["Our DFT code, r²SCAN single point with density of states, 4 runs (18 atoms, 11×11×11 k-mesh for the density of states, spin-polarised): from 2.4 min (9×9×9 k-mesh) to 4.5 min (6×6×6 k-mesh) on 16 vCPUs (Intel Xeon), summing to 15 min."]}}